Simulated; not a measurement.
{"formula": "YIr2GaSi", "space_group": "P4/nmm", "property": "Mössbauer parameters", "of": {"nucleus": "193Ir"}, "method": {"name": "r²SCAN", "program": "dft", "known_error": "These runs use's own PAW data, which differ from the ground state's."}, "notes": ["Spin–orbit coupling is left out, which can move the gradients at and beside Ir. In our tests it moved some heavy elements' by next to nothing, and Bi's in Bi₂Se₃ by over half."], "values": {"sites": {"Ir1": {"isomer_shift_mm_per_s": 0.06, "quadrupole_splitting_mm_per_s": 1.84, "Vzz_1e21_V_per_m2": 12.0, "asymmetry": 0, "Vzz_axis": "along c"}, "Ir2": {"isomer_shift_mm_per_s": 1.32, "quadrupole_splitting_mm_per_s": -1.93, "Vzz_1e21_V_per_m2": -12.5, "asymmetry": 0, "Vzz_axis": "along c (towards a neighbouring Si)"}}, "mean_isomer_shift_mm_per_s": 0.69}, "structure": {"origin_choice": 2, "cell": {"a": 4.087, "c": 10.244}, "sites": [["Y", "2c", 0.25, 0.25, 0.2462], ["Ir", "2a", 0.75, 0.25, 0], ["Ir", "2c", 0.25, 0.25, 0.6467], ["Ga", "2b", 0.75, 0.25, 0.5], ["Si", "2c", 0.25, 0.25, 0.8754]], "relaxed_in": "r²SCAN", "starting_structure": "a calculated one, made by putting other elements into a structure from the Materials Project or the Crystallography Open Database and relaxing it with the learned potential PET-OMat"}, "ground_state": {"method": "r²SCAN", "program": "dft", "energy_above_hull_meV_per_atom": 0, "magnetic_order": "none"}, "notes_on_the_results": {"notes": ["The parameters are for atoms at rest. Velocities are for the γ ray of 73 keV. The splitting has the sign of eQVzz, for the ground level's tabulated quadrupole moment Q of +751 mb (Stone, IAEA, INDC(NDS)-0833, 2021). A site's number counts its element's sites in the structure's order.", "By Löwdin's projections in the DFT code, Ir1's d orbitals hold 8.11 electrons, and dxy + dx²−y² − (dxz + dyz)/2 − dz² is −0.20, with z along the axis of Vzz; Ir2's d orbitals hold 8.20 electrons, and dxy + dx²−y² − (dxz + dyz)/2 − dz² is +0.10, with z along the axis of Vzz. These counts move charge from anions to cations, so they compare only between sites with like neighbours, and to about 0.03 electron. A positive imbalance makes Vzz more positive, but uneven p orbitals, which aren't counted, often outweigh it.", "The isomer shift is against Ir metal, from the density at the nucleus by a straight line that is fitted to the measured shifts of 7 sites. So few sites make the known error itself unsure, and five of them are complex ions, which we calculated in salts of our own choice."]}, "run_times": {"this_property": ["r²SCAN single point with electric field gradients (10 atoms, 2,312 k-points): 90 s on 4 vCPUs (Intel Xeon).", "r²SCAN single point with electric field gradients on a coarser k-mesh as a check (10 atoms, 1,152 k-points): 58 s on 4 vCPUs (Intel Xeon).", "r²SCAN single point (10 atoms, 576 k-points): 24 s on 4 vCPUs (AMD EPYC).", "Together these used 11 vCPU-minutes."]}}